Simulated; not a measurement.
{"formula": "Ba3GeS5", "space_group": "Pnma", "property": "infrared spectrum", "method": {"name": "r²SCAN+rVV10, from the harmonic vibrations at Γ and the Born charges, with the response to a field in r²SCAN", "program": "dft", "known_error": "In our tests of r²SCAN on 200 measured infrared and Raman lines of 41 crystals, half of the frequencies were within 1.6% and nine in ten within 7%, soft ones worst, but no intensity was compared with a measurement."}, "notes": ["By symmetry, the optical modes are 16Ag + 11B1g + 16B2g + 11B3g, seen in Raman spectra alone; 15B1u + 10B2u + 15B3u, seen in infrared spectra alone; and 11Au, seen in neither.", "Only a few kinds of bond are examined in naming a mode's motion, so it may also stretch others.", "The lines are at their harmonic, transverse frequencies. Stability away from Γ wasn't calculated. Intensities are areas, averaged over directions and for a mole of the formula as it's written. A relative one has the largest as 100, and is null where symmetry forbids the line. Brackets give the direction of the field that is absorbed. Only the main shares of the kinetic energy are given.", "The remaining notes are on the crystal's structure and ground state.", "The gap in r²SCAN+rVV10 is typically 20 to 30% too narrow, by our tests."], "values": {"infrared_active_lines": 40, "strongest_line_cm-1": 420, "its_intensity_km_per_mol": 469, "total_intensity_km_per_mol": 3022, "highest_polar_longitudinal_frequency_cm-1": 446, "lines": [{"frequency_cm-1": 44, "symmetry": "Ag", "relative_intensity": null, "raman_active": true, "kinetic_energy": "Ba 91%"}, {"frequency_cm-1": 46, "symmetry": "Au", "relative_intensity": null, "raman_active": false, "kinetic_energy": "Ba 90%"}, {"frequency_cm-1": 47, "symmetry": "B1g", "relative_intensity": null, "raman_active": true, "kinetic_energy": "Ba 93%"}, {"frequency_cm-1": 47, "symmetry": "B3g", "relative_intensity": null, "raman_active": true, "kinetic_energy": "Ba 57%, S 30%"}, {"frequency_cm-1": 52, "symmetry": "B3g", "relative_intensity": null, "raman_active": true, "kinetic_energy": "Ba 70%, S 30%"}, {"frequency_cm-1": 54, "symmetry": "B2g", "relative_intensity": null, "raman_active": true, "kinetic_energy": "Ba 87%"}, {"frequency_cm-1": 56, "symmetry": "B3u (∥ a)", "relative_intensity": 0, "raman_active": false, "kinetic_energy": "Ba 52%, S 28%, Ge 20%"}, {"frequency_cm-1": 61, "symmetry": "Ag", "relative_intensity": null, "raman_active": true, "kinetic_energy": "Ba 75%, S 17%"}, {"frequency_cm-1": 62, "symmetry": "Au", "relative_intensity": null, "raman_active": false, "kinetic_energy": "Ba 85%"}, {"frequency_cm-1": 62, "symmetry": "B1u (∥ c)", "relative_intensity": 0, "raman_active": false, "kinetic_energy": "Ba 90%"}, {"frequency_cm-1": 63, "symmetry": "B2g", "relative_intensity": null, "raman_active": true, "kinetic_energy": "Ba 72%, S 21%"}, {"frequency_cm-1": 64, "symmetry": "B2u (∥ b)", "relative_intensity": 0, "raman_active": false, "kinetic_energy": "Ba 79%, S 20%"}, {"frequency_cm-1": 66, "symmetry": "B1u (∥ c)", "relative_intensity": 9, "raman_active": false, "kinetic_energy": "Ba 79%"}, {"frequency_cm-1": 66, "symmetry": "Au", "relative_intensity": null, "raman_active": false, "kinetic_energy": "Ba 75%, S 17%"}, {"frequency_cm-1": 66, "symmetry": "B1g", "relative_intensity": null, "raman_active": true, "kinetic_energy": "Ba 73%, S 20%"}, {"frequency_cm-1": 68, "symmetry": "B3g", "relative_intensity": null, "raman_active": true, "kinetic_energy": "Ba 90%"}, {"frequency_cm-1": 70, "symmetry": "Ag", "relative_intensity": null, "raman_active": true, "kinetic_energy": "Ba 49%, S 28%, Ge 23%"}, {"frequency_cm-1": 73, "symmetry": "B2u (∥ b)", "relative_intensity": 4, "raman_active": false, "kinetic_energy": "Ba 91%"}, {"frequency_cm-1": 73, "symmetry": "Ag", "relative_intensity": null, "raman_active": true, "kinetic_energy": "Ba 89%"}, {"frequency_cm-1": 74, "symmetry": "B2u (∥ b)", "relative_intensity": 5, "raman_active": false, "kinetic_energy": "Ba 85%"}, {"frequency_cm-1": 76, "symmetry": "B1g", "relative_intensity": null, "raman_active": true, "kinetic_energy": "Ba 97%"}, {"frequency_cm-1": 76, "symmetry": "B3u (∥ a)", "relative_intensity": 3, "raman_active": false, "kinetic_energy": "Ba 90%"}, {"frequency_cm-1": 76, "symmetry": "Au", "relative_intensity": null, "raman_active": false, "kinetic_energy": "Ba 93%"}, {"frequency_cm-1": 79, "symmetry": "B2g", "relative_intensity": null, "raman_active": true, "kinetic_energy": "Ba 89%"}, {"frequency_cm-1": 80, "symmetry": "Ag", "relative_intensity": null, "raman_active": true, "kinetic_energy": "Ba 94%"}, {"frequency_cm-1": 82, "symmetry": "B1u (∥ c)", "relative_intensity": 0, "raman_active": false, "kinetic_energy": "Ba 88%"}, {"frequency_cm-1": 87, "symmetry": "B1g", "relative_intensity": null, "raman_active": true, "kinetic_energy": "Ba 76%"}, {"frequency_cm-1": 92, "symmetry": "B3u (∥ a)", "relative_intensity": 0, "raman_active": false, "kinetic_energy": "Ba 86%"}, {"frequency_cm-1": 92, "symmetry": "B2g", "relative_intensity": null, "raman_active": true, "kinetic_energy": "Ba 60%, S 21%, Ge 19%"}, {"frequency_cm-1": 92, "symmetry": "B3g", "relative_intensity": null, "raman_active": true, "kinetic_energy": "Ba 81%"}, {"frequency_cm-1": 93, "symmetry": "B1u (∥ c)", "relative_intensity": 3, "raman_active": false, "kinetic_energy": "Ba 82%"}, {"frequency_cm-1": 99, "symmetry": "Au", "relative_intensity": null, "raman_active": false, "kinetic_energy": "S 82%", "motion": "turns GeS₄ groups"}, {"frequency_cm-1": 100, "symmetry": "B3u (∥ a)", "relative_intensity": 33, "raman_active": false, "kinetic_energy": "Ba 41%, S 36%, Ge 24%"}, {"frequency_cm-1": 101, "symmetry": "B2g", "relative_intensity": null, "raman_active": true, "kinetic_energy": "Ba 77%"}, {"frequency_cm-1": 107, "symmetry": "B3g", "relative_intensity": null, "raman_active": true, "kinetic_energy": "S 75%, Ba 22%"}, {"frequency_cm-1": 109, "symmetry": "Ag", "relative_intensity": null, "raman_active": true, "kinetic_energy": "Ba 48%, S 31%, Ge 21%"}, {"frequency_cm-1": 111, "symmetry": "B1g", "relative_intensity": null, "raman_active": true, "kinetic_energy": "S 81%, Ba 19%", "motion": "turns GeS₄ groups"}, {"frequency_cm-1": 112, "symmetry": "B1u (∥ c)", "relative_intensity": 8, "raman_active": false, "kinetic_energy": "S 45%, Ge 36%, Ba 19%", "motion": "shifts GeS₄ groups"}, {"frequency_cm-1": 113, "symmetry": "B2u (∥ b)", "relative_intensity": 8, "raman_active": false, "kinetic_energy": "S 70%, Ba 20%"}, {"frequency_cm-1": 113, "symmetry": "B3u (∥ a)", "relative_intensity": 12, "raman_active": false, "kinetic_energy": "Ba 85%"}, {"frequency_cm-1": 119, "symmetry": "B2g", "relative_intensity": null, "raman_active": true, "kinetic_energy": "Ba 52%, S 29%, Ge 19%"}, {"frequency_cm-1": 120, "symmetry": "B3g", "relative_intensity": null, "raman_active": true, "kinetic_energy": "S 71%, Ba 28%", "motion": "turns GeS₄ groups"}, {"frequency_cm-1": 122, "symmetry": "B3u (∥ a)", "relative_intensity": 3, "raman_active": false, "kinetic_energy": "Ba 59%, S 30%"}, {"frequency_cm-1": 124, "symmetry": "Ag", "relative_intensity": null, "raman_active": true, "kinetic_energy": "S 40%, Ba 35%, Ge 25%", "motion": "shifts GeS₄ groups"}, {"frequency_cm-1": 125, "symmetry": "B2u (∥ b)", "relative_intensity": 7, "raman_active": false, "kinetic_energy": "S 93%", "motion": "turns GeS₄ groups"}, {"frequency_cm-1": 125, "symmetry": "B1u (∥ c)", "relative_intensity": 35, "raman_active": false, "kinetic_energy": "Ba 49%, S 33%, Ge 18%"}, {"frequency_cm-1": 126, "symmetry": "B1g", "relative_intensity": null, "raman_active": true, "kinetic_energy": "S 84%", "motion": "turns GeS₄ groups"}, {"frequency_cm-1": 126, "symmetry": "Au", "relative_intensity": null, "raman_active": false, "kinetic_energy": "S 82%, Ba 16%", "motion": "turns GeS₄ groups"}, {"frequency_cm-1": 131, "symmetry": "B2g", "relative_intensity": null, "raman_active": true, "kinetic_energy": "S 35%, Ge 35%, Ba 30%", "motion": "shifts GeS₄ groups"}, {"frequency_cm-1": 131, "symmetry": "B2u (∥ b)", "relative_intensity": 79, "raman_active": false, "kinetic_energy": "S 74%, Ba 22%"}, {"frequency_cm-1": 132, "symmetry": "B3g", "relative_intensity": null, "raman_active": true, "kinetic_energy": "S 67%, Ba 31%"}, {"frequency_cm-1": 134, "symmetry": "B3u (∥ a)", "relative_intensity": 0, "raman_active": false, "kinetic_energy": "S 85%"}, {"frequency_cm-1": 134, "symmetry": "Ag", "relative_intensity": null, "raman_active": true, "kinetic_energy": "S 95%"}, {"frequency_cm-1": 139, "symmetry": "B1g", "relative_intensity": null, "raman_active": true, "kinetic_energy": "S 78%, Ba 19%"}, {"frequency_cm-1": 142, "symmetry": "B1u (∥ c)", "relative_intensity": 44, "raman_active": false, "kinetic_energy": "S 87%"}, {"frequency_cm-1": 142, "symmetry": "Ag", "relative_intensity": null, "raman_active": true, "kinetic_energy": "S 88%"}, {"frequency_cm-1": 143, "symmetry": "Au", "relative_intensity": null, "raman_active": false, "kinetic_energy": "S 95%"}, {"frequency_cm-1": 148, "symmetry": "B1u (∥ c)", "relative_intensity": 20, "raman_active": false, "kinetic_energy": "S 85%"}, {"frequency_cm-1": 149, "symmetry": "B3u (∥ a)", "relative_intensity": 5, "raman_active": false, "kinetic_energy": "S 95%"}, {"frequency_cm-1": 150, "symmetry": "B2g", "relative_intensity": null, "raman_active": true, "kinetic_energy": "S 81%", "motion": "turns GeS₄ groups"}, {"frequency_cm-1": 156, "symmetry": "B3g", "relative_intensity": null, "raman_active": true, "kinetic_energy": "S 71%, Ge 16%"}, {"frequency_cm-1": 156, "symmetry": "B2g", "relative_intensity": null, "raman_active": true, "kinetic_energy": "S 86%"}, {"frequency_cm-1": 157, "symmetry": "B1g", "relative_intensity": null, "raman_active": true, "kinetic_energy": "S 66%, Ge 29%"}, {"frequency_cm-1": 159, "symmetry": "B2u (∥ b)", "relative_intensity": 21, "raman_active": false, "kinetic_energy": "S 62%, Ba 27%"}, {"frequency_cm-1": 160, "symmetry": "Au", "relative_intensity": null, "raman_active": false, "kinetic_energy": "S 61%, Ba 27%"}, {"frequency_cm-1": 174, "symmetry": "B1u (∥ c)", "relative_intensity": 0, "raman_active": false, "kinetic_energy": "S 87%", "motion": "bends GeS₄ groups"}, {"frequency_cm-1": 174, "symmetry": "Ag", "relative_intensity": null, "raman_active": true, "kinetic_energy": "S 89%"}, {"frequency_cm-1": 180, "symmetry": "B2u (∥ b)", "relative_intensity": 0, "raman_active": false, "kinetic_energy": "S 97%", "motion": "bends GeS₄ groups"}, {"frequency_cm-1": 182, "symmetry": "B2g", "relative_intensity": null, "raman_active": true, "kinetic_energy": "S 94%", "motion": "bends GeS₄ groups"}, {"frequency_cm-1": 183, "symmetry": "B3u (∥ a)", "relative_intensity": 44, "raman_active": false, "kinetic_energy": "S 91%"}, {"frequency_cm-1": 186, "symmetry": "B1g", "relative_intensity": null, "raman_active": true, "kinetic_energy": "S 96%", "motion": "bends GeS₄ groups"}, {"frequency_cm-1": 189, "symmetry": "B3g", "relative_intensity": null, "raman_active": true, "kinetic_energy": "S 88%", "motion": "bends GeS₄ groups"}, {"frequency_cm-1": 192, "symmetry": "B3u (∥ a)", "relative_intensity": 24, "raman_active": false, "kinetic_energy": "S 76%, Ge 23%", "motion": "bends GeS₄ groups"}, {"frequency_cm-1": 195, "symmetry": "Au", "relative_intensity": null, "raman_active": false, "kinetic_energy": "S 92%", "motion": "bends GeS₄ groups"}, {"frequency_cm-1": 198, "symmetry": "Ag", "relative_intensity": null, "raman_active": true, "kinetic_energy": "S 91%", "motion": "bends GeS₄ groups"}, {"frequency_cm-1": 201, "symmetry": "B1u (∥ c)", "relative_intensity": 0, "raman_active": false, "kinetic_energy": "S 95%"}, {"frequency_cm-1": 203, "symmetry": "B2g", "relative_intensity": null, "raman_active": true, "kinetic_energy": "S 90%"}, {"frequency_cm-1": 205, "symmetry": "B2u (∥ b)", "relative_intensity": 20, "raman_active": false, "kinetic_energy": "S 70%, Ge 26%", "motion": "bends GeS₄ groups"}, {"frequency_cm-1": 208, "symmetry": "Ag", "relative_intensity": null, "raman_active": true, "kinetic_energy": "S 75%, Ge 23%", "motion": "bends GeS₄ groups"}, {"frequency_cm-1": 210, "symmetry": "B3u (∥ a)", "relative_intensity": 16, "raman_active": false, "kinetic_energy": "S 74%, Ge 23%", "motion": "bends GeS₄ groups"}, {"frequency_cm-1": 210, "symmetry": "Ag", "relative_intensity": null, "raman_active": true, "kinetic_energy": "S 82%, Ge 16%", "motion": "bends GeS₄ groups"}, {"frequency_cm-1": 211, "symmetry": "B1u (∥ c)", "relative_intensity": 16, "raman_active": false, "kinetic_energy": "S 80%, Ge 19%", "motion": "bends GeS₄ groups"}, {"frequency_cm-1": 212, "symmetry": "B2g", "relative_intensity": null, "raman_active": true, "kinetic_energy": "S 86%", "motion": "bends GeS₄ groups"}, {"frequency_cm-1": 213, "symmetry": "Au", "relative_intensity": null, "raman_active": false, "kinetic_energy": "S 77%, Ge 21%", "motion": "bends GeS₄ groups"}, {"frequency_cm-1": 219, "symmetry": "B3g", "relative_intensity": null, "raman_active": true, "kinetic_energy": "S 78%, Ge 18%", "motion": "bends GeS₄ groups"}, {"frequency_cm-1": 223, "symmetry": "B1u (∥ c)", "relative_intensity": 0, "raman_active": false, "kinetic_energy": "S 87%", "motion": "bends GeS₄ groups"}, {"frequency_cm-1": 227, "symmetry": "B3u (∥ a)", "relative_intensity": 0, "raman_active": false, "kinetic_energy": "S 92%", "motion": "bends GeS₄ groups"}, {"frequency_cm-1": 229, "symmetry": "B2g", "relative_intensity": null, "raman_active": true, "kinetic_energy": "S 88%", "motion": "bends GeS₄ groups"}, {"frequency_cm-1": 232, "symmetry": "B1g", "relative_intensity": null, "raman_active": true, "kinetic_energy": "S 83%", "motion": "bends GeS₄ groups"}, {"frequency_cm-1": 380, "symmetry": "Ag", "relative_intensity": null, "raman_active": true, "kinetic_energy": "S 83%, Ge 17%", "motion": "stretches Ge–S"}, {"frequency_cm-1": 381, "symmetry": "B3u (∥ a)", "relative_intensity": 34, "raman_active": false, "kinetic_energy": "S 85%, Ge 15%", "motion": "stretches Ge–S"}, {"frequency_cm-1": 386, "symmetry": "B1u (∥ c)", "relative_intensity": 6, "raman_active": false, "kinetic_energy": "S 83%, Ge 17%", "motion": "stretches Ge–S"}, {"frequency_cm-1": 390, "symmetry": "B2g", "relative_intensity": null, "raman_active": true, "kinetic_energy": "S 88%", "motion": "stretches Ge–S"}, {"frequency_cm-1": 412, "symmetry": "B1u (∥ c)", "relative_intensity": 4, "raman_active": false, "kinetic_energy": "S 85%, Ge 15%", "motion": "stretches Ge–S"}, {"frequency_cm-1": 414, "symmetry": "B3u (∥ a)", "relative_intensity": 31, "raman_active": false, "kinetic_energy": "S 84%, Ge 16%", "motion": "stretches Ge–S"}, {"frequency_cm-1": 414, "symmetry": "Ag", "relative_intensity": null, "raman_active": true, "kinetic_energy": "S 75%, Ge 25%", "motion": "stretches Ge–S antisymmetrically"}, {"frequency_cm-1": 416, "symmetry": "B2g", "relative_intensity": null, "raman_active": true, "kinetic_energy": "S 70%, Ge 30%", "motion": "stretches Ge–S antisymmetrically"}, {"frequency_cm-1": 420, "symmetry": "Au", "relative_intensity": null, "raman_active": false, "kinetic_energy": "S 68%, Ge 32%", "motion": "stretches Ge–S antisymmetrically"}, {"frequency_cm-1": 420, "symmetry": "B2u (∥ b)", "relative_intensity": 100, "raman_active": false, "kinetic_energy": "S 68%, Ge 32%", "motion": "stretches Ge–S antisymmetrically"}, {"frequency_cm-1": 421, "symmetry": "Ag", "relative_intensity": null, "raman_active": true, "kinetic_energy": "S 83%, Ge 17%", "motion": "stretches Ge–S"}, {"frequency_cm-1": 422, "symmetry": "B1u (∥ c)", "relative_intensity": 50, "raman_active": false, "kinetic_energy": "S 70%, Ge 30%", "motion": "stretches Ge–S antisymmetrically"}, {"frequency_cm-1": 423, "symmetry": "B3u (∥ a)", "relative_intensity": 0, "raman_active": false, "kinetic_energy": "S 72%, Ge 28%", "motion": "stretches Ge–S antisymmetrically"}, {"frequency_cm-1": 427, "symmetry": "B2g", "relative_intensity": null, "raman_active": true, "kinetic_energy": "S 80%, Ge 20%", "motion": "stretches Ge–S"}, {"frequency_cm-1": 434, "symmetry": "B3g", "relative_intensity": null, "raman_active": true, "kinetic_energy": "S 69%, Ge 31%", "motion": "stretches Ge–S antisymmetrically"}, {"frequency_cm-1": 434, "symmetry": "B1g", "relative_intensity": null, "raman_active": true, "kinetic_energy": "S 69%, Ge 31%", "motion": "stretches Ge–S antisymmetrically"}]}, "structure": {"cell": {"a": 12.001, "b": 9.564, "c": 8.599}, "sites": [["Ba", "4c", 0.0203, 0.25, 0.1128], ["Ba", "8d", 0.182, 0.0179, 0.5761], ["Ge", "4c", 0.4008, 0.25, 0.8054], ["S", "4c", 0.2188, 0.25, 0.8493], ["S", "4c", 0.2657, 0.25, 0.3182], ["S", "4c", 0.4988, 0.25, 0.0201], ["S", "8d", 0.0557, 0.5593, 0.1801]], "relaxed_in": "r²SCAN+rVV10", "starting_structure": "a measured one from the Crystallography Open Database"}, "ground_state": {"method": "r²SCAN+rVV10", "program": "dft", "energy_above_hull_meV_per_atom": 0, "magnetic_order": "none"}, "notes_on_the_results": {"notes": ["The Born charges, as means over directions and each element's atoms, are 2.70 for Ba, 2.74 for Ge and −2.17 for S. A line's dipole needn't follow from the mean Born charges, since their principal values run from −2.88 to −1.59 for S."]}, "run_times": {"this_property": ["r²SCAN+rVV10 finite-difference Γ-point phonons with their ground state (36 atoms, 24 k-points): 7.4 min on 16 vCPUs (AMD EPYC).", "r²SCAN DFPT permittivity and Born charges with their ground state (36 atoms, 24 k-points, further k-points of its own for the field's response): 4 s on one H100 GPU.", "Together these used 2.0 vCPU-hours and 4 s of an H100."]}}